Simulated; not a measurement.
{"formula": "Y5Bi4Te", "space_group": "I4/m", "property": "relaxed structure and formation energy", "method": {"name": "r²SCAN+rVV10", "program": "dft", "known_error": "On compounds with a large volume per atom in our tests, it missed measured formation enthalpies by 0.06 eV per atom and volumes by 1.7% on average. Its competing phases and elements may have used one too. Put on one zero, their energies agreed within 0.13 meV per atom in nine of ten, but about one magnetic run in fifty ended in another state."}, "notes": ["A learned potential took the relaxation's first steps, and DFT finished it. No distortion of lower symmetry was looked for, except any that an order of spins or orbitals brings, so the crystal may be unstable against one.", "The values with spin–orbit coupling rest on a further run, with no atom moved. All the others leave it out. In our tests on four compounds of Pb, formation energies lay 0.12 eV per atom below measured enthalpies on average without the coupling, and 0.03 below with it.", "The hull is built from a list of measured and predicted phases of these elements, in the same method. Most of those were relaxed by a learned potential and then loosely by DFT, which in a few left the potential's cell as it was.", "In our tests the cohesive energies of 22 transition metals missed by 0.4 eV per atom on average, and a compound carries its elements' errors in proportion.", "Without spin–orbit coupling, which lowers free atoms of Tl, Pb, Bi and Po, the cohesive energy is too high.", "The states at the Fermi level are averaged over about 0.1 eV.", "A label such as Y1 counts that element's sites, in the structure's order.", "The formation energy is relative to hcp Y (ferromagnetic in r²SCAN+rVV10, unlike the real metal; the moments lower that metal by about 40 meV per Y atom), rhombohedral Bi and trigonal Te.", "Our list of phases has no other structure of this formula, so none was compared."], "values": {"formation_energy_eV_per_atom": -1.249, "energy_above_hull_meV_per_atom": 1, "cohesive_energy_eV_per_atom": 4.69, "band_gap_eV": 0.0, "states_at_fermi_level_per_eV_per_atom": 0.23, "unenhanced_sommerfeld_coefficient_mJ_per_K2_per_mol_of_atoms": 0.54, "density_g_per_cm3": 7.61, "volume_Å3_per_atom": 30.72, "magnetic_order": "none", "formation_energy_with_spin_orbit_eV_per_atom": -1.228, "band_gap_with_spin_orbit_eV": 0.0, "states_at_fermi_level_with_spin_orbit_per_eV_per_atom": 0.24, "dimensions_of_bonding": 3, "is_polar": false, "nearest_neighbours_Å": {"Y–Bi": 3.11, "Y–Te": 3.13}, "neighbours": {"Y1": "4 Bi at 3.12 Å and 2 Te at 3.13 Å", "Y2": "5 Bi at 3.11 to 3.14 Å and 1 Te at 3.16 Å", "Bi": "6 Y at 3.11 to 3.14 Å [octahedron]", "Te": "6 Y (2 at 3.13 and 4 at 3.16 Å) [TeY₆ octahedron]"}, "lowest_mixture_of_other_formulas": [{"formula": "Y6Bi5Te", "space_group": "C2/m", "share_of_atoms": 0.6, "formation_energy_eV_per_atom": -1.234, "structure_is_from": "Alexandria"}, {"formula": "Y4Bi3Te", "space_group": "I4/mmm", "share_of_atoms": 0.4, "formation_energy_eV_per_atom": -1.272, "structure_is_from": "Alexandria"}], "energy_above_that_mixture_meV_per_atom": 1}, "structure": {"cell": {"a": 9.906, "c": 6.261}, "sites": [["Y", "2a", 0, 0, 0], ["Y", "8h", 0.1972, 0.3991, 0], ["Bi", "8h", 0.1006, 0.7012, 0], ["Te", "2b", 0, 0, 0.5]], "relaxed_in": "r²SCAN+rVV10", "before_relaxation": {"source": "a calculated one from the Open Quantum Materials Database", "space_group": "I4/m", "cell": {"a": 9.948, "c": 6.291}, "sites": [["Y", "2a", 0, 0, 0], ["Y", "8h", 0.1985, 0.3993, 0], ["Bi", "8h", 0.1002, 0.7008, 0], ["Te", "2b", 0, 0, 0.5]]}}, "notes_on_the_results": {"notes": ["The relaxed crystal is itself among the listed phases, one from OQMD.", "No lower state came from starting with parallel spins."]}, "run_times": {"relaxation_and_ground_state": ["The learned potential PET-MAD, first guess at the structure, which DFT may not use (10 atoms): 24 s on 4 vCPUs (AMD EPYC).", "r²SCAN+rVV10 single point, 5 runs (10 atoms): from 6 s (108 k-points, light settings) to 12 s (320 k-points) on 4 vCPUs, summing to 47 s.", "r²SCAN+rVV10 relaxation (10 atoms, 160 k-points, 4 steps): 16 s on 4 vCPUs (AMD EPYC 9R45).", "r²SCAN+rVV10 single point with band energies (10 atoms, 160 k-points, bands at 112 k-points): 46 s on 4 vCPUs (Intel Xeon Platinum 8488C).", "r²SCAN+rVV10 single point with density of states (10 atoms, 81 k-points, 648-point k-mesh for the density of states): 33 s on 4 vCPUs (Intel Xeon Platinum 8488C).", "r²SCAN+rVV10+SOC single point with density of states (10 atoms, 81 k-points, 648-point k-mesh for the density of states): 21 s on 16 vCPUs (AMD EPYC).", "Together these used 17 vCPU-minutes."]}}